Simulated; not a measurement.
{"formula": "Sr3Ta6Si4O26", "space_group": "P-62m", "property": "point defect", "of": {"defect": "O vacancy", "site": ["O", "3f", 0.7848, 0, 0]}, "method": {"name": "DD-RSH-CAM supercell at one k-point, with the atoms held where r²SCAN left them after a search in PBEsol, and corrected for its size", "program": "VASP 6.6.1, with our DFT code for the band gap and the permittivities, and pydefect 0.10.1 for the correction", "known_error": "Seven anion vacancies' levels were 0.2 eV from measured ones on average."}, "notes": ["The remaining notes are on the crystal's structure and ground state.", "In a wide-gap oxide of Ti, V, Nb, Ta, Mo or W, the gap in r²SCAN is typically 0 to 15% below the measured edge of absorption, by our tests."], "caution": "Some of these results are doubtful; see the notes after them.", "structure": {"cell": {"a": 8.932, "c": 7.633}, "sites": [["Sr", "3f", 0.3993, 0, 0], ["Ta", "6i", 0.7616, 0, 0.255], ["Si", "4h", "1/3", "2/3", 0.2891], ["O", "2d", "1/3", "2/3", 0.5], ["O", "3f", 0.7848, 0, 0], ["O", "3g", 0.713, 0, 0.5], ["O", "6i", 0.187, 0, 0.2713], ["O", "12l", 0.1774, 0.6868, 0.2061]], "relaxed_in": "r²SCAN", "starting_structure": "a measured one from the Crystallography Open Database"}, "values": {"host_band_gap_eV": 6.36, "stable_charges": [2, 1, 0], "further_charges_may_be_stable": true, "transition_levels": [{"charges": "+2/+1", "above_valence_band_eV": 5.52, "below_conduction_band_eV": 0.85}, {"charges": "+1/0", "above_valence_band_eV": 5.88, "below_conduction_band_eV": 0.49}]}, "ground_state": {"method": "r²SCAN", "program": "our DFT code", "energy_above_hull_meV_per_atom": 5, "magnetic_order": "none"}, "notes_on_the_results": {"notes": ["Charges from +2 to 0 were calculated, in a supercell of 117 atoms whose images lie 11.7 Å apart. There, at one mean-value k-point, away from Γ, VASP relaxed nine defect structures with PBEsol, and then, with r²SCAN, the best at each charge that the defect held. A relaxation stops, often at its first step in the second functional, once it is predicted to gain under 4 meV more in the first or 8 meV in the second, and that gain is counted. One that runs out of steps may have up to 50 meV left. The size correction (after Kumagai and Oba) uses a static permittivity of 30 to 71 by axis. Of three sites it is on the one that is lowest at a charge of +2, by 0.56 and 4.21 eV in PBEsol. Its other charges were started only there, and on another site its levels may differ. Of the five sites that O has, only three were calculated.", "VASP then ran DD-RSH-CAM on three of the defect's structures and on the perfect cell, with the atoms held. Those are the states that were stable in r²SCAN or might become so, and the hybrid hasn't tested any other charge. The valence-band top is the perfect cell's highest level, moved by r²SCAN's step from its k-point to the true top, and the gap of 6.4 eV is DD-RSH-CAM's by our DFT code. These values leave out spin–orbit coupling, which narrows the ground state's gap by 0.04 eV. DD-RSH-CAM's share of exact exchange falls from 100% at short range to 26% at long range, which is the inverse of the crystal's electronic permittivity, and is half way between at 0.4 Å. Where a band edge is made of d levels whose shell isn't full, DD-RSH-CAM's gap can be far too wide: by 1 to 3 eV in the monoxides from MnO to NiO (Liu et al., 2020, J. Phys.: Condens. Matter 32, 015502). In our tests it is 0.7 eV too wide in TiO₂, whose shell is empty, and in LiCoO₂, whose cobalt has no moment, it is 6.5 eV where HSE06 gives 4.2.", "As the Fermi level rises through the gap, the defect's charge goes from +2 to +1, then 0. (+2/+1) lies 5.52 eV above the valence-band top and 0.85 eV below the conduction-band bottom. (+1/0) lies 5.88 eV above the valence-band top and 0.49 eV below the conduction-band bottom. No negative state was found to be stable in the gap.", "Counting from the valence-band top, the study from r²SCAN's energies, in HSE06's gap of 4.7 eV, has (+2/+1) at 4.11 eV; (+1/0) not settled. That puts (+2/+1) 0.60 eV below HSE06's conduction-band bottom. That study's energy at a charge of +1 isn't plain r²SCAN's, whose self-interaction tends to spread a carrier. The trapped electron's energy is taken from its orbital, as calculated in the same structure without that carrier. Not all of that study's levels are settled.", "At a charge of +2, its 2 nearest Ta (at first 1.96 Å away) move about 0.2 Å outwards. At a charge of +1, with one unpaired electron and 65% of the atoms' spin on two Ta, its 2 nearest Ta (at first 1.96 Å away) move about 0.05 Å outwards. At a charge of 0, its 2 nearest Ta (at first 1.96 Å away) move about 0.1 Å inwards.", "At a charge of +2, DD-RSH-CAM leaves a force of 0.9 eV/Å, net of any in the perfect cell, on an atom, so that state might gain up to some tenths of an eV by relaxing. With self-interaction taken out, the study in r²SCAN traps an electron 0.60 eV from the conduction-band bottom, at a charge of +1. Methods can differ by half an eV or more on such a carrier, even on one structure.", "No run was made at a negative charge, since the search stops where PBEsol shows no level of the defect's own for more electrons, so such a state isn't ruled out."]}, "run_times": {"this_property": ["Our DFT code, r²SCAN DFPT permittivity and Born charges with their ground state (39 atoms, 3×3×3 k-mesh, further k-points of its own for the field's response): 52 s on 16 vCPUs (AMD EPYC).", "Our DFT code, RPA@r²SCAN dielectric matrix at one q-point with its ground state (39 atoms, 1 k-point, 2,200 empty bands, 100 eV screening cutoff): 75 s on 16 vCPUs (AMD EPYC).", "Our DFT code, DD-RSH-CAM single point (39 atoms, 3×3×3 k-mesh): 2.9 min on 16 vCPUs (AMD EPYC).", "Our DFT code, HSE06 single point (39 atoms, 3×3×3 k-mesh): 2.5 min on 16 vCPUs (AMD EPYC).", "Our DFT code, r²SCAN single point with band energies (39 atoms, 4×4×4 k-mesh, bands at 4 k-points): 16 s on 16 vCPUs (AMD EPYC).", "Our DFT code, r²SCAN DFPT Γ-point phonons, permittivity and Born charges with their ground state (39 atoms, 3×3×3 k-mesh, further k-points of its own for the field's response): 2.7 min on 16 vCPUs (AMD EPYC).", "pydefect, finite-size charge corrections, 12 runs: 2 to 7 s each on 4 vCPUs, summing to 48 s.", "Its runs, timed or not, include those on the perfect crystal, and the semilocal search for the defect's structures."]}}